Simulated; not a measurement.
{"formula": "Gd2Te4O11", "space_group": "C2/c", "property": "magnetic ordering temperature, exchange couplings and magnons", "method": {"name": "r²SCAN fit to collinear orders' energies, with a classical Monte Carlo", "program": "The DFT code and UppASD 6.0.2", "known_error": "Our tests had too few crystals with such spins to give its error."}, "notes": ["The couplings are from the energies of collinear orders, with the relaxed crystal held. 14 runs were made, in cells of up to 68 atoms. The k-meshes have 12 to 25 points.", "The Curie–Weiss temperature is much rougher than an ordering temperature, and can have the wrong sign where couplings compete.", "A coupling's neighbours are the number of such pairs that an atom of its first site has, on average.", "With the same couplings, quantum spins S would have mean-field and Curie–Weiss temperatures (S + 1)/S times as large as these classical ones.", "The model leaves out the spins' dipolar energy, which matters where they order at a few kelvin.", "The values leave out spin–orbit coupling.", "The remaining notes are on the crystal's structure and ground state.", "The gap in r²SCAN is typically 20 to 30% too narrow, by our tests.", "r²SCAN can choose the wrong magnetic order, or give one to a crystal that really has none."], "caution": "Some of these results are doubtful; see the notes after them.", "structure": {"cell": {"a": 12.508, "b": 5.176, "c": 16.238, "beta": 105.54}, "sites": [["Gd", "8f", 0.1184, 0.2477, 0.0369], ["Te", "8f", 0.1202, 0.2223, 0.6993], ["Te", "8f", 0.1298, 0.2196, 0.3738], ["O", "4e", 0, 0.6515, 0.25], ["O", "8f", 0.0244, 0.0854, 0.5976], ["O", "8f", 0.0716, 0.3866, 0.4546], ["O", "8f", 0.1462, 0.4462, 0.1683], ["O", "8f", 0.2076, 0.0428, 0.9453], ["O", "8f", 0.2472, 0.0658, 0.6267]], "relaxed_in": "r²SCAN", "starting_structure": "a measured one from the Crystallography Open Database"}, "values": {"neel_temperature_K": 1.6, "mean_field_temperature_K": 4.5, "curie_weiss_temperature_K": -4.3, "model_keeps_the_order": true, "magnon_bandwidth_meV": 0.33, "fastest_magnon_speed_km_per_s": 0.16, "mean_spins_with_what_they_induce_μB": {"Gd": 7.0}, "chief_couplings": [{"pair": "Gd–Gd", "distance_Å": 3.79, "neighbours": 1, "spins": "opposed", "J_meV": -0.47}, {"pair": "Gd–Gd", "distance_Å": 3.86, "neighbours": 1, "spins": "opposed", "J_meV": -0.27}, {"pair": "Gd–Gd", "distance_Å": 3.89, "neighbours": 1, "spins": "opposed", "J_meV": -0.38}, {"pair": "Gd–Gd", "distance_Å": 6.4, "neighbours": 1, "spins": "opposed", "J_meV": -0.01}, {"pair": "Gd–Gd", "distance_Å": 6.77, "neighbours": 2, "spins": "parallel", "J_meV": 0.01}]}, "ground_state": {"method": "r²SCAN", "program": "dft", "energy_above_hull_meV_per_atom": 0, "magnetic_order": "antiferromagnetic"}, "notes_on_the_results": {"notes": ["They are fitted to E = −Σ J e·e over pairs of unit vectors, so a positive J favours parallel spins. There are 8 couplings, out to 7.3 Å, which take in those of longer bonds. Of the couplings, 3 are too small to tell from none, and taken as none. The fit has no separate term for one bond within that reach, at 6.44 Å, so its coupling is either missing or taken in by others. The fit misses the energies by 0.00 meV per spin, where those energies span 1.1 meV per spin.", "All of one atom's couplings add up to: Gd +1.15 meV. In such a sum each counts as positive where it favours this order. In the model, parallel spins lie 1.1 meV per spin above this order, with the structure held.", "In the model this order is stable against every small turn, so no spiral, canting or other order lies lower.", "In one direction its order has next to no stiffness, since its layers or chains are hardly coupled or since couplings cancel, and a lone layer or chain of such spins never quite orders. So the Monte Carlo's figure is only an estimate: the temperature at which the order spreads across the finite sample that was simulated, or across one of its layers. Whether and where the real crystal orders would depend on its anisotropy and on quantum fluctuations, which are left out.", "The magnons are from linear spin-wave theory without anisotropy. The long waves' speed in the slowest direction couldn't be settled."]}, "run_times": {"this_property": ["r²SCAN single point, 14 runs (spin-polarised): from 13 s (34 atoms, 25 k-points) to 47 s (68 atoms, 12 k-points) on 16 vCPUs (AMD EPYC), summing to 6.6 min.", "UppASD, classical Heisenberg Monte Carlo temperature scan with the model's ground state and spin waves (4 spins and 12 couplings per cell, supercells of some thousands of spins): 29 s on 16 vCPUs (Intel Xeon).", "Together these used 1.9 vCPU-hours."]}}